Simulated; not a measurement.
{"formula": "TiNi14Sn", "space_group": "P4/mmm", "property": "plasma frequency and Fermi velocity", "method": {"name": "r²SCAN", "program": "The DFT code and BoltzTraP2 26.3.1", "known_error": "In our tests on 28 metals, its plasma frequencies missed the measured ones by 13% in the median and were mostly too high, most of all in the magnets Fe and FeSn, at 1.7 and 2.6 times the measured."}, "notes": ["BoltzTraP2 interpolated the bands from 700 irreducible k-points. The sums over the Fermi surface are at 300 K, without spin–orbit coupling. The plasma frequency is Drude's, unscreened. All electrons are taken to have one mean free path λ, which isn't calculated. Correlations that make electrons heavier are left out.", "These are the figures of the magnetic order that is given, and can change much with that order.", "The remaining notes are on the crystal's structure and ground state.", "r²SCAN can give a metal moments that are too large, or that the real one lacks, and can choose the wrong order."], "caution": "The crystal's structure or ground state is in some doubt; see the notes after the results.", "structure": {"cell": {"a": 5.043, "c": 7.1}, "sites": [["Ti", "1a", 0, 0, 0], ["Ni", "1b", 0, 0, 0.5], ["Ni", "1d", 0.5, 0.5, 0.5], ["Ni", "2e", 0, 0.5, 0.5], ["Ni", "2f", 0, 0.5, 0], ["Ni", "8r", 0.2461, 0.2461, 0.2625], ["Sn", "1c", 0.5, 0.5, 0]], "relaxed_in": "r²SCAN", "starting_structure": "a calculated one from the Alexandria database"}, "values": {"plasma_frequency_eV": 3.07, "rms_fermi_velocity_1e5_m_per_s": 1.93, "resistivity_times_mean_free_path_1e-16_ohm_m2": 13.3, "lowest_plasma_frequency_eV": 2.73, "highest_plasma_frequency_eV": 3.23, "resistivity_times_mean_free_path_along_best_axis_1e-16_ohm_m2": 12.4, "resistivity_times_mean_free_path_along_worst_axis_1e-16_ohm_m2": 15.3, "spin_polarisation_of_current_percent": 31}, "ground_state": {"method": "r²SCAN", "program": "dft", "energy_above_hull_meV_per_atom": 55, "magnetic_order": "ferromagnetic", "kind_of_order_is_decided_in_this_method": false}, "notes_on_the_results": {"notes": ["The plasma frequency is 3.23 eV in the ab plane and 2.73 along c, with a root mean square of 3.07.", "The resistivity times λ is 12.4 × 10⁻¹⁶ Ω m² in the ab plane and 15.3 along c, with a harmonic mean of 13.3.", "The mean plasma frequency is 2.49 eV for the majority spin and 1.80 eV for the minority spin, which add in squares. In these sums the two spins have 0.15 and 0.95 states per eV and atom, with root-mean-square velocities of 4.22 and 1.22 × 10⁵ m/s. With one relaxation time, the current's spin polarisation is 31%, in favour of the majority spin.", "The remaining notes are on the crystal's structure and ground state.", "The magnetic order is undecided, since the lowest states are too close to rank with confidence."]}, "run_times": {"this_property": ["r²SCAN single point with band energies, 12 runs (16 atoms, 1,176 k-points, spin-polarised): from 41 s (bands at 120 k-points) to 4.2 min (bands at 160 k-points) on 16 vCPUs, summing to 18 min.", "BoltzTraP2, band interpolation and Boltzmann transport, 4 runs (16 atoms): from 4 s (26 bands, 50 irreducible k-points) to 10 s (27 bands, 700 irreducible k-points) on 4 vCPUs (AMD EPYC), summing to 26 s.", "Together these used 4.9 vCPU-hours."]}}